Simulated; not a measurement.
{"material": "amorphous Nb₅₈Ti₄₂ oxide", "family": "optical oxide films and glasses", "design": {"base": "Nb", "second": "Ti", "second_percent": 42, "third": null, "third_percent": 0, "fourth": null, "fourth_percent": 0}, "nominal_atomic_percent": {"Nb": 17.63, "O": 69.6, "Ti": 12.77}, "method": "One cell of this glass, which learned potentials quenched from the melt and DFT then relaxed. One cell's values scatter about the glass's. Springs kept the hot anions from pairing. So fast a quench leaves more disorder than a real glass has, and the composition may really crystallise or unmix. VASP then calculated the cells in r²SCAN+rVV10 at one k-point, without spin. A cell counts as relaxed if no force is over 0.15 eV/Å. A learned potential proposes how the ions follow a strain or a field, and directions in which it slides are pinned. That can leave one cell's modulus a fifth too high. The moduli are Voigt's averages, an upper bound. Neighbours are counted within 1.32 times the cation's usual distance to its three nearest anions, and their means are over the cations. The mean bond length averages each kind of bond's median. The formation energy is from the elements' crystals and molecules, whose runs had their own cutoff and k-meshes, with no correction. The electrons' responses are plain r²SCAN's. The spectrum is of independent electrons on a finer mesh, with the empty bands raised by HSE06's shift. Tauc's line is fitted where α is 30,000 to 200,000 per cm, and no gap is given where it ends well below the cells' lowest transitions. The index is at 633 nm, from ε∞ in a finite field, with that spectrum's dispersion.", "check_against_measurements": {"summary": "Against measurements on dense films and bulk glasses of oxides and oxynitrides, this method's mean error, and its root-mean-square error in a change, were: density 1% low and 5% (45 cases); Young's modulus 18% low and 21% (29 cases); index 1% high and 3% (34 cases); dielectric constant κ 3% low and 37% (76 cases); Tauc gap 13% low and 23% (31 cases, and 1 with no value). Over amorphous materials of all sorts, they were 1% high and 2% for 50 bond lengths, and 1% high and 13% for 53 coordination numbers. No formation energy or thermal conductivity was compared.", "properties": {"density": {"bar": "met", "least_change_taken_as_resolved": "12%"}, "Young's modulus": {"bar": "missed, with an error in a change of 21% (23% among films), against a bar of 11% and 64% for predicting no change", "least_change_taken_as_resolved": "26%"}, "refractive index": {"bar": "missed, with an error in a change of 4.1% among films, against a bar of 3.5% and 19% for predicting no change", "least_change_taken_as_resolved": "7%"}, "dielectric constant κ": {"bar": "missed, with an error in a change of 37% (45% among films), against a bar of 15% and 90% for predicting no change", "least_change_taken_as_resolved": "57%"}, "Tauc gap": {"bar": "missed, with an error in a change of 23%, against a bar of 9% and 39% for predicting no change", "least_change_taken_as_resolved": "26%"}, "mean bond length": {"bar": "missed, with an error in a change of 2.7% among films, against a bar of 2% and 22% for predicting no change", "least_change_taken_as_resolved": "4%"}, "mean coordination number": {"bar": "missed, with an error in a change of 13% (15% among films), against a bar of 10% and 69% for predicting no change", "least_change_taken_as_resolved": "17%"}}}, "atoms_in_the_cell": {"Nb": 18, "O": 71, "Ti": 13}, "density_g_per_cm3": 4.382, "youngs_modulus_gpa": 75.205, "mean_coordination": 5.71, "mean_bond_length_angstrom": 1.956, "formation_energy_ev_per_atom": -3.007, "static_dielectric_constant": 29.722, "refractive_index": 2.314, "tauc_gap_ev": 4.033, "bulk_modulus_gpa": 64.886, "shear_modulus_gpa": 28.774, "electronic_dielectric_constant": 5.045, "hse06_gap_between_levels_at_gamma_ev": 4.007, "failures": [], "structure_from_the_learned_potential": {"cubic_cell_side_angstrom": 10.901, "positions_angstrom": {"Nb": [[0.787, 9.873, 9.055], [8.595, 0.697, 2.426], [7.231, 5.371, 10.401], [2.745, 3.795, 7.322], [8.783, 5.264, 7.059], [5.702, 7.023, 5.952], [7.112, 2.634, 8.582], [4.774, 3.484, 4.89], [2.036, 8.342, 1.325], [0.913, 5.428, 1.874], [5.328, 8.066, 10.655], [10.569, 2.227, 7.813], [8.375, 7.969, 1.973], [5.861, 0.539, 4.026], [0.841, 6.937, 7.512], [5.054, 4.647, 1.616], [2.562, 1.823, 10.638], [8.687, 4.798, 3.156]], "O": [[0.104, 5.097, 3.788], [1.491, 2.25, 7.084], [10.39, 10.536, 10.149], [5.832, 10.606, 5.772], [7.009, 7.414, 9.923], [8.864, 1.473, 8.63], [4.321, 1.421, 4.701], [6.921, 4.712, 3.026], [0.4, 0.052, 7.556], [2.798, 3.931, 5.224], [8.85, 4.394, 5.049], [1.951, 8.57, 7.706], [10.28, 4.004, 7.702], [5.6, 9.9, 10.653], [9.273, 1.72, 0.754], [4.248, 2.758, 6.802], [6.539, 1.316, 2.253], [6.483, 2.641, 4.975], [2.606, 3.102, 9.26], [10.096, 6.49, 6.604], [6.039, 1.468, 7.728], [2.354, 6.355, 0.621], [5.188, 10.087, 3.029], [1.146, 6.111, 9.07], [8.703, 9.532, 2.833], [4.491, 3.48, 3.062], [0.835, 9.851, 4.875], [0.96, 4.378, 0.156], [6.505, 8.101, 1.67], [5.383, 6.056, 0.148], [7.884, 0.623, 4.285], [1.454, 7.165, 5.386], [3.409, 5.168, 8.446], [2.388, 5.308, 3.024], [1.517, 8.717, 10.547], [4.821, 6.279, 2.682], [10.407, 0.506, 2.774], [8.604, 6.081, 8.807], [8.821, 2.658, 3.286], [7.822, 10.628, 0.852], [2.139, 0.265, 9.752], [6.291, 4.25, 8.935], [5.047, 5.249, 5.588], [1.571, 1.499, 4.3], [6.439, 3.904, 0.662], [1.871, 10.098, 1.987], [8.134, 9.701, 9.155], [4.29, 10.43, 8.076], [3.984, 8.335, 1.184], [0.204, 2.296, 9.7], [4.252, 1.33, 0.356], [6.071, 7.962, 4.427], [10.465, 8.267, 8.528], [5.741, 7.993, 7.556], [1.544, 1.953, 1.327], [10.031, 4.374, 1.664], [3.847, 7.927, 6.046], [9.899, 1.747, 5.986], [1.439, 5.149, 6.705], [7.947, 3.378, 7.013], [3.071, 8.331, 3.502], [3.952, 7.876, 9.439], [8.835, 6.745, 3.317], [3.61, 4.06, 0.505], [2.911, 10.579, 5.994], [8.627, 3.834, 10.068], [6.914, 1.447, 10.212], [7.402, 6.28, 6.309], [9.314, 8.156, 0.286], [0.532, 7.295, 2.033], [8.141, 5.935, 0.975]], "Ti": [[1.241, 0.763, 2.701], [8.438, 2.461, 5.102], [1.275, 0.451, 5.774], [5.959, 0.613, 0.58], [4.009, 8.702, 7.791], [4.646, 0.68, 6.683], [8.801, 8.053, 9.476], [4.943, 8.043, 2.912], [10.064, 3.228, 0.069], [2.356, 8.758, 5.08], [2.522, 5.087, 10.173], [8.62, 0.267, 10.117], [1.587, 5.362, 4.728]]}}, "structure_relaxed_by_dft": {"cubic_cell_side_angstrom": 10.914, "positions_angstrom": {"Nb": [[0.819, 9.909, 9.085], [8.603, 0.718, 2.423], [7.224, 5.378, 10.4], [2.773, 3.805, 7.348], [8.797, 5.262, 7.06], [5.702, 7.043, 5.961], [7.148, 2.637, 8.609], [4.763, 3.5, 4.881], [2.056, 8.343, 1.33], [0.902, 5.425, 1.891], [5.346, 8.073, 10.649], [10.596, 2.223, 7.813], [8.385, 7.983, 1.978], [5.875, 0.531, 4.036], [0.852, 6.962, 7.527], [5.041, 4.642, 1.611], [2.569, 1.889, 10.689], [8.652, 4.797, 3.135]], "O": [[0.119, 5.053, 3.791], [1.497, 2.28, 7.089], [10.395, 10.541, 10.157], [5.843, 10.591, 5.77], [7.012, 7.406, 9.914], [8.88, 1.47, 8.64], [4.338, 1.417, 4.713], [6.879, 4.697, 3.018], [0.435, 0.072, 7.567], [2.804, 3.906, 5.237], [8.828, 4.432, 5.043], [1.943, 8.601, 7.726], [10.297, 4.009, 7.692], [5.617, 9.907, 10.664], [9.277, 1.731, 0.764], [4.275, 2.769, 6.824], [6.539, 1.326, 2.257], [6.478, 2.646, 4.987], [2.579, 3.13, 9.264], [10.114, 6.487, 6.624], [6.116, 1.452, 7.7], [2.393, 6.356, 0.644], [5.207, 10.089, 3.019], [1.182, 6.133, 9.088], [8.682, 9.566, 2.824], [4.473, 3.471, 3.055], [0.852, 9.835, 4.889], [0.961, 4.391, 0.181], [6.518, 8.099, 1.658], [5.362, 6.058, 0.128], [7.894, 0.645, 4.305], [1.419, 7.167, 5.39], [3.465, 5.173, 8.488], [2.396, 5.339, 3.043], [1.55, 8.751, 10.56], [4.829, 6.281, 2.662], [10.415, 0.519, 2.803], [8.631, 6.078, 8.828], [8.815, 2.68, 3.283], [7.833, 10.645, 0.844], [2.118, 0.329, 9.795], [6.302, 4.251, 8.939], [5.033, 5.268, 5.574], [1.592, 1.473, 4.323], [6.417, 3.9, 0.641], [1.861, 10.095, 2.007], [8.132, 9.694, 9.163], [4.284, 10.497, 8.1], [3.998, 8.347, 1.17], [0.181, 2.329, 9.713], [4.251, 1.334, 0.357], [6.08, 7.954, 4.422], [10.491, 8.286, 8.544], [5.759, 8.099, 7.53], [1.525, 1.971, 1.355], [10.029, 4.399, 1.663], [3.826, 7.88, 6.073], [9.869, 1.778, 6.016], [1.496, 5.181, 6.729], [7.951, 3.388, 7.024], [3.074, 8.298, 3.489], [3.968, 7.917, 9.416], [8.854, 6.745, 3.304], [3.585, 4.011, 0.512], [2.952, 10.521, 5.985], [8.616, 3.821, 10.072], [6.913, 1.447, 10.218], [7.371, 6.28, 6.388], [9.31, 8.141, 0.284], [0.524, 7.284, 2.006], [8.12, 5.909, 0.985]], "Ti": [[1.242, 0.757, 2.717], [8.416, 2.473, 5.117], [1.33, 0.401, 5.787], [5.963, 0.609, 0.588], [4.025, 8.757, 7.783], [4.706, 0.704, 6.706], [8.823, 8.05, 9.471], [4.957, 8.044, 2.9], [10.069, 3.241, 0.074], [2.365, 8.723, 5.079], [2.546, 5.111, 10.188], [8.619, 0.255, 10.11], [1.597, 5.343, 4.741]]}}, "run_times": ["melt and quench on the learned potential PET-MAD-S 1.6 (with VASP's single points, to correct its pressure), 6 runs (102 atoms): 5,474 to 12,684 s each on 4 vCPUs (AMD EPYC).", "r²SCAN+rVV10 relaxation in VASP, 6 runs (102 atoms): 423 to 2,727 s each on 16 vCPUs (AMD EPYC, Intel Xeon).", "r²SCAN response to a field in VASP, 4 runs (102 atoms): 2,527 to 4,565 s each on 16 vCPUs (AMD EPYC).", "r²SCAN+rVV10 force constants in VASP, 4 runs (102 atoms): 610 to 1,502 s each on 16 vCPUs (AMD EPYC, Intel Xeon).", "r²SCAN+rVV10 elastic constants in VASP, 6 runs (102 atoms): 1,098 to 2,103 s each on 16 vCPUs (AMD EPYC, Intel Xeon).", "HSE06 levels in VASP, 4 runs (102 atoms): 354 to 426 s each on 16 vCPUs (AMD EPYC).", "r²SCAN optical spectrum in VASP, 4 runs (102 atoms): 612 to 1,325 s each on 16 vCPUs (AMD EPYC, Intel Xeon)."]}